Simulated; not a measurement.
{"title": "Selective deposition: the packing of a layer of aniline on bare Ru(0001)", "series": [{"series": "Selective deposition: a layer of aniline on each surface", "what_changes": "the surface"}, {"series": "Selective deposition: a layer of each inhibitor on bare Ru(0001)", "what_changes": "the inhibitor"}], "layer": "a layer of C₆H₆N from aniline, held by N–Ru and C–Ru bonds", "equation": "aniline → C₆H₆N* + ½ H₂", "notation": "A star marks what is bound to the surface.", "method": {"slab": "The slab was cut from the bulk crystal, with 4 atomic layers. The lowest 2 are held at the bulk's places. Its pattern was then repeated in a wider cell. For this record DFT relaxed all but the 50 held atoms of the slab's 100 (Ru₁₀₀), in a periodic cell of 13.49 by 13.49 Å at 120° (1.57 nm²) that is 25 Å high.", "dft": "Plane-wave PAW DFT, with a cutoff of 510 eV (around which the plane waves fade out), a 2×2 mesh of k-points shifted from Γ by 0.5 and 0.5 of a step, Gaussian smearing of 0.2 eV and a dipole correction. Each gas is one molecule in a box, at the same cutoff. Structures were converged on r²SCAN+rVV10's own forces, nearly always to 0.04 eV/Å, and to 0.1 unless a doubt says otherwise, by our optimiser, in which a learned potential only chooses the next point. Each energy is then a single point with a search for lower electronic states, magnetic ones included. The values in optB88-vdW, rev-vdW-DF2 and RPBE are such single points on r²SCAN+rVV10's structures, and not those methods' own minima or saddles. RPBE has no dispersion term, so can put a state that dispersion binds, as it does a large adsorbed molecule, far too high.", "form": "Its form is the product of a first reaction on the clean face: scission of its N–H bond. Our rule on r²SCAN+rVV10's rates picked it as the likeliest to last, of the forms that were calculated. The hydrogen that it leaves on the face is taken to go as H₂, with no barrier calculated. The fragment may well go on to lose more, which this layer leaves out.", "search": "Molecules were added one at a time, from 405 starts in all, which the potential PET-MAD (PET-MAD-S 1.6, learned from r²SCAN without spin), with D3(BJ) added, relaxed and ranked. The molecules could change their sites, and evenly spaced starts were tried too. The best were also annealed from 450 K with a second learned potential. At each listed coverage DFT took a few steps from the best few of each search, and relaxed the lowest. A lower packing may exist.", "lower_forms": "In r²SCAN+rVV10, a start from the packing of an inhibitor with other tails found the cell with 3 molecules 0.15 eV lower and the cell with 4 molecules 0.16 eV lower. DFT relaxed each such form, in which molecules or protons have moved, and perhaps some of the face's own atoms and bonds. The energies below are the lowest forms', but the structures, their other properties and the run times are the first search's. The energy of taking one molecule from the full layer, or of filling its hole, doesn't use that other inhibitor's packing."}, "known_errors": ["This method's transition states missed our check against measurements: r²SCAN+rVV10 put 18 of 19, mostly of small molecules on silicon and metals, lower against the gas than experiments do, and was off by 0.38 eV on average (76% of their mean size, or 3.7 decades in a rate at 250 °C), and rev-vdW-DF2 by 0.30 eV (59%). A second check judged r²SCAN+rVV10's mean errors by pass marks that we fixed beforehand. Its measurements are mostly of small molecules, and its desorptions mostly of weakly bound ones, near 200 K. The 55 free-energy barriers to desorption from metals were 22% off, mostly too high, which passes, but is no better than guessing one value for all (rev-vdW-DF2 was 30% off, mostly too low, and misses). Without Au and Ag r²SCAN+rVV10's error is 32%, which would miss. The 31 on bare oxides and graphite were 18% off, which passes (rev-vdW-DF2 was 29% off, and misses). The 20 prefactors of desorption were 1.5 decades off, mostly too high, which only just passes, but is no better than guessing one value for all. The 16 free-energy barriers to a first reaction on metals were 26% off, mostly too low, which misses (rev-vdW-DF2 was 26% off, mostly too low, and misses). The 14 free-energy barriers to a layer's decomposition on metals were 51% off, mostly too high, which misses, and is no better than guessing one value for all (rev-vdW-DF2 was 50% off, and misses). The worst was four times too high, in a perfect layer that left its fragments no free site, and 3 more layers gave no value. The 10 chances that a precursor reacts at a collision were 4.2 decades off, too high in 8, which misses, and is no better than guessing one value for all (rev-vdW-DF2 was 4.0 decades off, too high in 8, and misses). About half of those references are our estimates from the dose that saturates a face, whereas the calculation is for its best site. The 12 chances that H₂ or CH₄ reacts at a collision with a metal were 1.6 decades off, too high in 12, which passes (rev-vdW-DF2 was 1.0 decades off, too high in 10, and passes). The 43 full layers' densities were 27% off, which misses. On metals the outcome was right for 42 of 43 molecules that react on heating, and 18 of 27 that leave whole, which misses. Another 5 of its slowest cases hadn't ended. No rate was checked for a precursor of Mo, Ru or Hf, on a native oxide, or for any precursor on a layer.", "Of 30 random early layers that were searched again, twice as hard and from another seed, 28 (nine on conductors) were compared in r²SCAN+rVV10, as the other two had since been given another form. The full layer's count changed in 10 (36%), by one molecule in seven and by two in three, so its density is rough. At the same coverage the mean energy of adding moved by 0.05 eV on average (4% of its mean size), either way. The first molecule's moved by over 0.1 eV in five, and by 0.69 eV (32%) at most.", "Every molecule takes one form, that of the first on the clean face, and counts only if it lies about as close to the face as that. Later reactions, such as further bonds to the face or cross-links, are left out, as are the barriers to adding each molecule. The cell holds a whole number of molecules, so the density comes in steps of 0.63 per nm². A real layer has disorder and gaps that so small a cell can't show.", "Energies are electronic ones, extrapolated to no smearing, with no zero-point, thermal or entropy terms and no spin–orbit coupling. They hold for this slab and coverage, and the slab's size wasn't varied for this case.", "These are calculated steps on ideal slabs, and no forecast of whether or where a film grows, even where the methods agree. A rule that we built on such steps called 22 of 50 published cases of selective deposition rightly (44%), where always saying “no selectivity” gets 25."], "coverages": {"about": "An energy of adding is the equation's, for each molecule that was added since the row before, and is negative where that is favourable. Heights are those of each molecule's top atom above the clean face's four highest heavy atoms. The hidden share and the widest opening (a circle's diameter) are of the molecules' van der Waals spheres, seen from straight above. The spacing is the mean distance to the nearest molecule's foot. Charges are Bader's, for each molecule's largest fragment. All but the energies are r²SCAN+rVV10's.", "in_order": [{"molecules": 0, "per_nm2": 0.0, "dipole_e_Å": 0.04, "work_function_eV": 5.14}, {"molecules": 1, "per_nm2": 0.6, "energy_of_adding_eV": {"r²SCAN+rVV10": -2.85, "rev-vdW-DF2": -2.47, "optB88-vdW": -2.26, "RPBE": -0.5}, "bonds_to_the_face": {"N–Ru": {"for_each_molecule": 1.0, "mean_Å": 2.11}, "C–Ru": {"for_each_molecule": 5.0, "mean_Å": 2.3}}, "heights_Å": [2.6], "spacing_Å": 13.5, "hidden_share": 0.25, "widest_opening_Å": 8.2, "charge_e": -0.6, "dipole_e_Å": 0.57, "work_function_eV": 4.52}, {"molecules": 2, "per_nm2": 1.3, "bonds_to_the_face": {"N–Ru": {"for_each_molecule": 1.0, "mean_Å": 2.13}, "C–Ru": {"for_each_molecule": 5.0, "mean_Å": 2.3}}, "heights_Å": [2.6, 2.6], "spacing_Å": 7.0, "hidden_share": 0.49, "widest_opening_Å": 6.8, "charge_e": -0.66, "dipole_e_Å": 0.94, "work_function_eV": 4.07}, {"molecules": 3, "per_nm2": 1.9, "is": "the full layer", "bonds_to_the_face": {"N–Ru": {"for_each_molecule": 1.0, "mean_Å": 2.14}, "C–Ru": {"for_each_molecule": 4.7, "mean_Å": 2.28}}, "heights_Å": [2.6, 2.6, 2.6], "spacing_Å": 6.8, "hidden_share": 0.74, "widest_opening_Å": 3.6, "charge_e": -0.72, "dipole_e_Å": 1.22, "work_function_eV": 3.72}, {"molecules": 4, "per_nm2": 2.5, "is": "one more than the full layer", "bonds_to_the_face": {"N–Ru": {"for_each_molecule": 1.2, "mean_Å": 2.16}, "C–Ru": {"for_each_molecule": 3.2, "mean_Å": 2.25}}, "heights_Å": [2.6, 2.6, 2.6, 6.2], "spacing_Å": 5.1, "hidden_share": 0.86, "widest_opening_Å": 1.7, "charge_e": -0.68, "dipole_e_Å": 1.37, "work_function_eV": 3.54}]}, "full_layer": {"criterion": "By our own criterion the layer is full once further molecules would each gain over 2.0 eV less than the first, on average. That is, roughly and within bounds of our own, how much more weakly a molecule could bind and still be taken up and stay at 200 °C.", "molecules": 3, "per_nm2": 1.9, "count_by_each_method_among_the_listed_coverages": {"r²SCAN+rVV10": 3, "rev-vdW-DF2": 4, "optB88-vdW": 4, "RPBE": 4}}, "values": [{"quantity": "the energy of adding the first molecule", "eV": {"r²SCAN+rVV10": -2.85, "rev-vdW-DF2": -2.47, "optB88-vdW": -2.26, "RPBE": -0.5}, "agreement": "The slab's 3 methods with dispersion agree on the sign, and span 0.59 eV, or 21% of r²SCAN+rVV10's value. RPBE, without dispersion, has the same sign as r²SCAN+rVV10."}, {"quantity": "the mean energy of adding a molecule, up to the full layer", "eV": {"r²SCAN+rVV10": -2.73, "rev-vdW-DF2": -2.35, "optB88-vdW": -2.14, "RPBE": -0.25}, "agreement": "The slab's 3 methods with dispersion agree on the sign, and span 0.59 eV, or 22% of r²SCAN+rVV10's value. RPBE, without dispersion, has the same sign as r²SCAN+rVV10."}], "notes": ["On a 3×3 mesh of k-points, r²SCAN+rVV10 moves the first molecule's energy by +0.05 eV (2%).", "On a 3×3 mesh of k-points, r²SCAN+rVV10 moves the full layer's mean energy by +0.04 eV (1%)."], "structure": {"about": "The full layer as r²SCAN+rVV10 relaxed it, in Å, without the hydrogens on carbon. The vacuum lies along +z.", "cell_in_the_plane": [[13.49, 0.0], [-6.74, 11.68]], "molecules": ["N 6.59 0.78 14.49; C 5.44 0.06 14.45; C 4.18 0.78 14.45; C 2.94 0.05 14.41; C 2.90 -1.38 14.47; C 4.15 -2.08 14.45; C 5.41 -1.40 14.49; H 7.37 0.19 14.77", "N 7.95 7.69 14.49; C 6.80 6.96 14.44; C 5.53 7.67 14.44; C 4.31 6.92 14.42; C 4.29 5.49 14.47; C 5.55 4.80 14.43; C 6.80 5.52 14.49; H 8.72 7.09 14.76", "N 1.19 5.38 14.50; C 0.00 4.71 14.44; C -1.28 5.38 14.48; C -2.49 4.61 14.45; C -2.47 3.18 14.50; C -1.19 2.52 14.42; C 0.04 3.26 14.45; H 1.02 6.35 14.75"], "atoms_of_the_face_that_they_are_bonded_to": "Ru 6.78 0.80 12.36; Ru 4.03 0.83 12.32; Ru 10.77 3.10 12.34; Ru 0.04 3.08 12.32; Ru 6.78 5.40 12.34; Ru 4.05 5.44 12.32; Ru 1.36 5.46 12.36; Ru -1.36 5.49 12.33; Ru 8.11 7.79 12.35; Ru 5.39 7.82 12.31; Ru -1.31 10.09 12.34; Ru -4.05 10.13 12.32"}, "run_times": ["search for a layer's packing with the learned potential PET-MAD and D3(BJ), 10 runs (113 to 230 atoms): 303 to 1,304 s each on 32 vCPUs (AMD EPYC, Intel Xeon).", "r²SCAN+rVV10 relaxation, with the learned potential PET-MAD choosing the steps, 3 runs (100 to 126 atoms): 84 to 297 s each on 16 vCPUs (AMD EPYC).", "r²SCAN+rVV10 single point, with a search for lower electronic states, 12 runs (100 to 217 atoms): 1,199 to 2,248 s each on 16 vCPUs (AMD EPYC).", "anneals by molecular dynamics, and relaxations with a learned potential, and not DFT, 9 runs (113 to 217 atoms): 95 to 165 s each on one shared H100.", "r²SCAN+rVV10 start of a relaxation, with the learned potential PET-MAD choosing the steps, 45 runs (113 to 217 atoms): 140 to 708 s each on 16 vCPUs (AMD EPYC).", "r²SCAN+rVV10 relaxation of a molecule in the DFT code, with the learned potential PET-MAD choosing the steps, 2 runs (2 to 14 atoms): 13 to 44 s each on 8 vCPUs (AMD EPYC).", "r²SCAN+rVV10 single point of a molecule in the DFT code, with a search for lower electronic states, 2 runs (2 to 14 atoms): 14 to 64 s each on 8 vCPUs (AMD EPYC).", "search for a layer's weakest molecule with the learned potential PET-MAD and D3(BJ) (139 atoms): 40 s on 16 vCPUs (AMD EPYC).", "rev-vdW-DF2 single point, with a search for lower electronic states, 6 runs (100 to 152 atoms): 384 to 887 s each on 16 vCPUs (AMD EPYC, Intel Xeon).", "optB88-vdW single point, with a search for lower electronic states, 6 runs (100 to 152 atoms): 578 to 1,277 s each on 16 vCPUs (AMD EPYC, Intel Xeon).", "RPBE single point, with a search for lower electronic states, 6 runs (100 to 152 atoms): 387 to 892 s each on 16 vCPUs (AMD EPYC, Intel Xeon).", "rev-vdW-DF2 single point of a molecule in the DFT code, with a search for lower electronic states, 2 runs (2 to 14 atoms): 14 to 30 s each on 8 vCPUs (AMD EPYC).", "optB88-vdW single point of a molecule in the DFT code, with a search for lower electronic states, 2 runs (2 to 14 atoms): 14 to 28 s each on 8 vCPUs (AMD EPYC).", "RPBE single point of a molecule in the DFT code, with a search for lower electronic states, 2 runs (2 to 14 atoms): 7 to 15 s each on 8 vCPUs (AMD EPYC).", "r²SCAN+rVV10 single point, with a search for lower electronic states, 3 runs (100 to 139 atoms): 806 to 1,277 s each on 32 vCPUs (AMD EPYC, Intel Xeon)."]}